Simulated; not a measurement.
{"formula": "SrPdZn2", "space_group": "R3m", "property": "Bader charges", "method": {"name": "r²SCAN, with Bader's analysis of the density", "program": "our DFT code", "known_error": "In our tests on over 100 crystals, our DFT code's and VASP's mean charges of an element differed by 0.01 e in the median, and by about 0.3 e at most, in perchlorates, where our DFT code's match a calculation with all the electrons."}, "notes": ["Sites are numbered by element in the order of the structure's list, and are given only where an element's atoms differ by 0.05 e or more.", "A Bader charge is not an oxidation state: in a salt it's usually smaller, and in an alloy it also counts how the atoms share the space.", "Our own script averages the atoms' charges, and gives any maximum of the density on a bond between two like atoms of a non-metal or metalloid to those atoms.", "Electrons between the atoms, as in an electride, count as an atom's unless the density has a maximum there."], "structure": {"cell": {"a": 4.401, "c": 16.119}, "sites": [["Sr", "3a", 0, 0, 0], ["Pd", "3a", 0, 0, 0.1912], ["Zn", "3a", 0, 0, 0.5136], ["Zn", "3a", 0, 0, 0.8094]], "relaxed_in": "r²SCAN", "starting_structure": "a calculated one from the Alexandria database"}, "values": {"mean_charges_e": {"Sr": 1.37, "Pd": -1.11, "Zn": -0.13}, "charges_of_unlike_sites_e": {"Zn1": -0.02, "Zn2": -0.24}, "mean_basin_volumes_Å3": {"Sr": 21.9, "Pd": 27.0, "Zn": 20.7}}, "ground_state": {"method": "r²SCAN", "program": "our DFT code", "energy_above_hull_meV_per_atom": 10, "magnetic_order": "none"}, "run_times": {"this_property": ["Our DFT code, r²SCAN single point with Bader charges (4 atoms, 2,560 k-points): 44 s on 4 vCPUs (Intel Xeon)."]}}